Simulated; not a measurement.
{"formula": "In5GaSn4", "space_group": "P4/mmm", "property": "optical response and colour of a metal", "method": {"name": "r²SCAN", "program": "dft", "known_error": "In our tests on 21 metals, its reflectance near 633 nm missed the measured one by 4 percentage points in the median, but by 19 to 28 in copper, TiN and AuAl₂, and in an earlier test by 38 in VN."}, "notes": ["The spectrum is that of independent particles, without local fields or spin–orbit coupling. The free electrons' damping isn't calculated, but taken as 0.1 eV. The transitions between bands are smeared by 0.1 eV, and their lifetimes, which would smooth peaks and dips, are left out.", "A reflectance is a flat surface's at normal incidence, and the colour is that of its mirror reflection in daylight. They and ε are means over polarisations. The film is free-standing and has that mean ε, and the sunlight is AM1.5G. The sphere is far smaller than the wavelength, and a value for a range is a mean over photon energy. The dip is the lowest clear local minimum from 390 to 750 nm, and its place is only rough.", "The lowest plasmon is taken as the first energy at which ε₁ rises through zero with an ε₂ under 2, or under 5 if that zero is sharp. The strongest peak of energy loss can lie far higher. Over 8 eV ε₁ often grazes zero, so the plasmon can be many eV wide, and another zero could have counted. Its energy hasn't been tested against measurement.", "The remaining notes are on the crystal's structure and ground state.", "r²SCAN puts grey tin, the reference for Sn, about 0.1 eV per atom too far below white tin, the metal (against the real difference in Mehl et al., arXiv:2010.07168). So a metal's formation energy can be about 0.1 eV too high for each Sn atom, as our fit to measured intermetallics also finds, with a wide scatter. That changes its energy above the hull only where elemental Sn is a competing phase."], "values": {"unscreened_plasma_energy_of_free_electrons_eV": 9.62, "least_unscreened_plasma_energy_over_polarisations_eV": 9.29, "polarisation_of_plasmon_and_onset": "none, as they are those of the mean ε", "lowest_plasmon_eV": 12.23, "interband_onset_eV": null, "reflectance_percent": {"450 nm": 88, "550 nm": 82, "633 nm": 88, "650 nm": 89}, "permittivity_at_633_nm": {"ε1": -36, "ε2": 14}, "dip_in_reflectance": {"wavelength_nm": 540, "reflectance_percent": 82}, "interband_ε2": {"0.5 eV": 81, "0.75 eV": 85, "1 eV": 53, "1.25 eV": 35, "1.5 eV": 26, "2 eV": 13, "3 eV": 5.7, "5 eV": 1.8}, "plasmonic_quality_−ε1/ε2_at_633_nm": 2.6, "colour_CIELAB": {"L*": 94, "a*": 3, "b*": -2, "C*": 4}, "sunlight_absorbed_by_an_opaque_piece_percent": 11, "daylight_through_a_10_nm_film_percent": 15, "width_of_hyperbolic_range_eV": 0.0, "absorption_of_a_small_sphere_in_water_um2_per_um3": {"400 to 700 nm": 4.8, "700 to 1350 nm": 1.0}, "mean_interband_ε2_from_800_to_2500_nm": 57}, "structure": {"cell": {"a": 4.063, "c": 15.846}, "sites": [["In", "1a", 0, 0, 0], ["In", "2g", 0, 0, 0.2028], ["In", "2g", 0, 0, 0.4049], ["Ga", "1d", 0.5, 0.5, 0.5], ["Sn", "2h", 0.5, 0.5, 0.1035], ["Sn", "2h", 0.5, 0.5, 0.3133]], "relaxed_in": "r²SCAN", "starting_structure": "a calculated one from the Alexandria database"}, "ground_state": {"method": "r²SCAN", "program": "dft", "energy_above_hull_meV_per_atom": 128, "magnetic_order": "none"}, "notes_on_the_results": {"notes": ["The free electrons' plasma energy is 9.62 eV (9.3 across c and 10.2 along c). With the transitions between bands, the lowest plasmon lies at 12.23 eV, where the mean ε₁ rises through zero and ε₂, with the free electrons' part, is 0.12.", "The mean ε₂ of the transitions between bands is already over 1 at 0.3 eV, the lowest energy that is looked at, so no onset is given. A clear window, in which it stays under 1 just above the plasmon, is looked for only where the plasmon lies under 5 eV.", "At 633 nm, by axis, ε is −29 + 16i across c and −50 + 9.7i along c. Depending on the polarisation, it reflects 84% across c and 95% along c, a contrast of 10 points by the unrounded values.", "Between 0.5 and 5 eV, a small sphere of it in water absorbs with its most prominent peak at 2.28 eV, where its cross-section for each volume is 5.4 μm² per μm³ and ε is −20 + 20i for the polarisation that absorbs most. By 5 eV that cross-section has risen further, to 87. The sphere's plasmon needs ε₁ near −3.5 and a small ε₂."]}, "run_times": {"this_property": ["r²SCAN single point with independent-particle optics (10 atoms, 256 k-points, 128-point k-mesh for the optics, 144 bands, k·p interpolation between the k-points): 2.8 min on 4 vCPUs (AMD EPYC)."]}}